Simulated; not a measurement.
{"formula": "LiNdTiO4", "space_group": "P4/nmm", "property": "Bader charges", "method": {"name": "r²SCAN, with Bader's analysis of the density", "program": "our DFT code", "known_error": "In our tests on ten compounds of lanthanides with 4f in the core, our DFT code's charge on the lanthanide was 0.03 to 0.08 e higher than VASP's, and no other element's differed by more."}, "notes": ["Sites are numbered by element in the order of the structure's list, and are given only where an element's atoms differ by 0.05 e or more.", "A Bader charge is not an oxidation state: in a salt it's usually smaller, and in an alloy it also counts how the atoms share the space.", "Our own script averages the atoms' charges, and gives any maximum of the density on a bond between two like atoms of a non-metal or metalloid to those atoms.", "The remaining notes are on the crystal's structure and ground state.", "Nd is calculated as trivalent, with its 4f electrons held in the core, so their moment and levels are left out. Its PAW file is pslibrary's, regenerated with an added f projector that was set by agreement with VASP.", "The gap in r²SCAN is usually too narrow, but the 4f levels that are left out, above all Pr's and Tb's, can really lie inside a wide gap, and make the real one narrower still."], "structure": {"origin_choice": 2, "cell": {"a": 3.712, "c": 12.152}, "sites": [["Li", "2a", 0.75, 0.25, 0], ["Nd", "2c", 0.25, 0.25, 0.3833], ["Ti", "2c", 0.25, 0.25, 0.7925], ["O", "2c", 0.25, 0.25, 0.576], ["O", "2c", 0.25, 0.25, 0.939], ["O", "4f", 0.75, 0.25, 0.2485]], "relaxed_in": "r²SCAN", "starting_structure": "a calculated one from the Materials Project"}, "values": {"mean_charges_e": {"Li": 0.9, "Nd": 2.18, "Ti": 2.31, "O": -1.35}, "charges_of_unlike_sites_e": {"O1": -1.44, "O2": -1.36, "O3": -1.29}, "mean_basin_volumes_Å3": {"Li": 3.1, "Nd": 15.8, "Ti": 7.1, "O": 14.4}}, "ground_state": {"method": "r²SCAN", "program": "our DFT code", "energy_above_hull_meV_per_atom": 14, "magnetic_order_without_4f_moments": "none"}, "run_times": {"this_property": ["Our DFT code, r²SCAN single point with Bader charges (14 atoms, 256 k-points): 17 s on 4 vCPUs (AMD EPYC)."]}}